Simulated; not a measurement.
{"formula": "Ba2CaGa3Sn4", "space_group": "P-4m2", "property": "electric field gradients and quadrupole couplings", "method": {"name": "r²SCAN", "program": "dft", "known_error": "In our tests on 74 crystals, 83 quadrupole couplings of various elements lay typically 10% from the measured ones, and within 25% four times in five, though small ones can be far off."}, "notes": ["The gradients are for atoms at rest. Vzz is the tensor's principal value of largest size. A coupling is the size of eQVzz/h, for the isotope's tabulated quadrupole moment Q (Stone, IAEA, INDC(NDS)-0833, 2021). A site's number counts its element's sites in the structure's order.", "Spin–orbit coupling is left out, which can move the gradients at and beside Sn. In our tests it moved some heavy elements' by next to nothing, and Bi's in Bi₂Se₃ by over half."], "caution": "Some of these results are doubtful; see the notes after them.", "structure": {"cell": {"a": 4.848, "c": 12.503}, "sites": [["Ba", "2g", 0, 0.5, 0.2658], ["Ca", "1a", 0, 0, 0], ["Ga", "1b", 0.5, 0.5, 0], ["Ga", "2g", 0, 0.5, 0.6252], ["Sn", "1c", 0.5, 0.5, 0.5], ["Sn", "1d", 0, 0, 0.5], ["Sn", "2g", 0, 0.5, 0.8482]], "relaxed_in": "r²SCAN", "starting_structure": "a calculated one from the Alexandria database"}, "values": {"sites": {"Ba": {"Vzz_1e21_V_per_m2": -3.61, "asymmetry": 0.93, "isotope": "137Ba", "quadrupole_coupling_size_MHz": 20.6, "highest_NQR_line_MHz": 11.7}, "Ca": {"Vzz_1e21_V_per_m2": -1.72, "asymmetry": 0.0, "isotope": "43Ca", "quadrupole_coupling_size_MHz": 1.7, "highest_NQR_line_MHz": 0.364}, "Ga1": {"Vzz_1e21_V_per_m2": 3.56, "asymmetry": 0.0, "Vzz_axis": "along c", "isotope": "69Ga", "quadrupole_coupling_size_MHz": 14.7, "highest_NQR_line_MHz": 7.35}, "Ga2": {"Vzz_1e21_V_per_m2": -1.04, "asymmetry": 0.17, "Vzz_axis": "along c (towards a neighbouring Sn)", "isotope": "69Ga", "quadrupole_coupling_size_MHz": 4.3, "highest_NQR_line_MHz": 2.16}, "Sn1": {"Vzz_1e21_V_per_m2": -12.1, "asymmetry": 0.0}, "Sn2": {"Vzz_1e21_V_per_m2": -12.7, "asymmetry": 0.0}, "Sn3": {"Vzz_1e21_V_per_m2": -29.0, "asymmetry": 0.13}}}, "ground_state": {"method": "r²SCAN", "program": "dft", "energy_above_hull_meV_per_atom": 136, "magnetic_order": "none"}, "notes_on_the_results": {"notes": ["By Löwdin's projections, Ga1's p orbital along the axis of Vzz holds 0.61 electrons, and the two across it 0.72 each on average; Ga2's p orbital along the axis of Vzz holds 0.70 electrons, and the two across it 0.69 each on average. These counts move charge from anions to cations, so they compare only between sites with like neighbours, and to about 0.03 electron. In our tests an imbalance of under 0.2 electron followed the gradient poorly.", "At Ba, Ca, Sn1, Sn2 and Sn3, a coarser mesh of k-points may change the gradient by up to a quarter, or by 0.04 × 10²¹ V/m² where it is small.", "Where the asymmetry is near 1, Vzz's sign and axis say little."]}, "run_times": {"this_property": ["r²SCAN single point with electric field gradients, 2 runs (10 atoms): 28 s (845 k-points) and 29 s (1,352 k-points) on 16 vCPUs (Intel Xeon).", "r²SCAN single point (10 atoms, 300 k-points): 59 s on 4 vCPUs (Intel Xeon).", "Together these used 19 vCPU-minutes."]}}